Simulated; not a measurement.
{"formula": "YWO4", "space_group": "Cmmm", "property": "infrared spectrum", "method": {"name": "r²SCAN+U (U = 3 eV on W), from the harmonic vibrations at Γ and the Born charges, with those charges from Berry phases, and with the electronic permittivity in HSE06", "program": "dft", "known_error": "In our tests of r²SCAN on 200 measured infrared and Raman lines of 41 crystals, half of the frequencies were within 1.6% and nine in ten within 7%, soft ones worst, but no intensity was compared with a measurement; none of those tests was on a magnet."}, "notes": ["By symmetry, the optical modes are 2Ag + 2B1g + B2g + B3g, seen in Raman spectra alone; and 3B1u + 3B2u + 3B3u, seen in infrared spectra alone.", "Only a few kinds of bond are examined in naming a mode's motion, so it may also stretch others.", "The lines are at their harmonic, transverse frequencies. Stability away from Γ wasn't calculated. Intensities are areas, averaged over directions and for a mole of the formula as it's written. A relative one has the largest as 100, and is null where symmetry forbids the line. Brackets give the direction of the field that is absorbed. Only the main shares of the kinetic energy are given.", "The values leave out spin–orbit coupling.", "The remaining notes are on the crystal's structure and ground state.", "The gap in r²SCAN+U may be too narrow, but a U on Mo or W can also open a gap in a crystal that is really a metal.", "The magnetic orders were compared without spin–orbit coupling, which is strong on W, and can change which is lowest.", "r²SCAN+U can choose the wrong magnetic order, or give one to a crystal that really has none.", "A U can give moments to a compound with one d electron that really has none, as it does the metal SrVO₃, and VO₂, whose ions really pair."], "caution": "Some of these results are doubtful; see the notes after them.", "values": {"infrared_active_lines": 9, "strongest_line_cm-1": 528, "its_intensity_km_per_mol": 2541, "total_intensity_km_per_mol": 8083, "highest_polar_longitudinal_frequency_cm-1": 859, "lines": [{"frequency_cm-1": 60, "symmetry": "B1u (∥ c)", "relative_intensity": 14, "raman_active": false, "kinetic_energy": "W 43%, Y 42%"}, {"frequency_cm-1": 105, "symmetry": "B1g", "relative_intensity": null, "raman_active": true, "kinetic_energy": "O 100%"}, {"frequency_cm-1": 181, "symmetry": "B3u (∥ a)", "relative_intensity": 40, "raman_active": false, "kinetic_energy": "Y 54%, O 43%"}, {"frequency_cm-1": 190, "symmetry": "B2u (∥ b)", "relative_intensity": 19, "raman_active": false, "kinetic_energy": "O 52%, Y 47%"}, {"frequency_cm-1": 231, "symmetry": "B2u (∥ b)", "relative_intensity": 0, "raman_active": false, "kinetic_energy": "O 38%, W 36%, Y 26%"}, {"frequency_cm-1": 271, "symmetry": "B1u (∥ c)", "relative_intensity": 97, "raman_active": false, "kinetic_energy": "O 72%, Y 27%", "motion": "stretches W–O"}, {"frequency_cm-1": 324, "symmetry": "B3u (∥ a)", "relative_intensity": 11, "raman_active": false, "kinetic_energy": "O 44%, W 37%, Y 19%"}, {"frequency_cm-1": 381, "symmetry": "B1g", "relative_intensity": null, "raman_active": true, "kinetic_energy": "O 100%"}, {"frequency_cm-1": 455, "symmetry": "B2g", "relative_intensity": null, "raman_active": true, "kinetic_energy": "O 100%"}, {"frequency_cm-1": 457, "symmetry": "B1u (∥ c)", "relative_intensity": 0, "raman_active": false, "kinetic_energy": "O 94%"}, {"frequency_cm-1": 473, "symmetry": "B2u (∥ b)", "relative_intensity": 37, "raman_active": false, "kinetic_energy": "O 92%", "motion": "stretches W–O"}, {"frequency_cm-1": 485, "symmetry": "B3g", "relative_intensity": null, "raman_active": true, "kinetic_energy": "O 100%", "motion": "stretches W–O"}, {"frequency_cm-1": 528, "symmetry": "B3u (∥ a)", "relative_intensity": 100, "raman_active": false, "kinetic_energy": "O 94%", "motion": "stretches W–O"}, {"frequency_cm-1": 614, "symmetry": "Ag", "relative_intensity": null, "raman_active": true, "kinetic_energy": "O 100%", "motion": "stretches W–O"}, {"frequency_cm-1": 828, "symmetry": "Ag", "relative_intensity": null, "raman_active": true, "kinetic_energy": "O 100%", "motion": "stretches W–O"}]}, "structure": {"cell": {"a": 6.79, "b": 6.983, "c": 3.308}, "sites": [["Y", "2a", 0, 0, 0], ["W", "2c", 0.5, 0, 0.5], ["O", "4h", 0.2215, 0, 0.5], ["O", "4i", 0, 0.3241, 0]], "relaxed_in": "r²SCAN+U (U = 3 eV on W)", "starting_structure": "a calculated one from the Alexandria database"}, "ground_state": {"method": "r²SCAN+U", "program": "dft", "energy_above_hull_meV_per_atom": 74, "magnetic_order": "antiferromagnetic"}, "notes_on_the_results": {"notes": ["The field's k-mesh was a little too coarse. So HSE06's response is corrected by half of the change that PBEsol+U shows from that mesh to a converged one, since HSE06's electronic permittivity changed by about that share in our tests. Uncorrected, the mean electronic permittivity is 4.45. In our tests HSE06's electronic permittivity was 5% below the measured one in MnO, and 7 to 25% below PBEsol+U's in four oxides.", "The second strongest line, at 271 cm⁻¹, is 97% as strong as the strongest, so a small error could make them change places.", "The Born charges, as means over directions and each element's atoms, are 4.50 for Y, 6.33 for W and −2.71 for O. A line's dipole needn't follow from the mean Born charges, since their principal values run from 3.37 to 8.06 for W and from −5.02 to −1.13 for O.", "The remaining notes are on the crystal's structure and ground state.", "Another structure of this formula, one built by analogy in space group P2/c, lies 70 meV per atom below the crystal.", "A U works against bonds between atoms of Mo or W, and favours moments in their place: in our tests with r²SCAN, it removed the pairs of MoO₂'s measured structure, and took the real La₂Mo₂O₇ from 9 to 67 meV per atom above the hull. Here such atoms have moments and lie near enough to bond, so those moments, the structure and any gap may be false, and the crystal may seem more stable than it is."]}, "run_times": {"this_property": ["r²SCAN+U finite-difference Γ-point phonons with their ground state (24 atoms, 60 k-points, spin-polarised): 16 min on 16 vCPUs (AMD EPYC).", "r²SCAN+U single point with Berry-phase polarisation, 17 runs (24 atoms, 135 k-points, spin-polarised): 83 s to 4.5 min each on 16 vCPUs (AMD EPYC), summing to 50 min.", "HSE06 single point (24 atoms, 16 k-points, spin-polarised): 2.4 min on 16 vCPUs (AMD EPYC).", "HSE06 DFPT permittivity and Born charges with their ground state (24 atoms, 16 k-points, spin-polarised): 21 min on 32 vCPUs (AMD EPYC).", "PBEsol+U single point, 4 runs (24 atoms, spin-polarised): from 9 s (16 k-points, light settings) to 19 s (36 k-points) on 4 vCPUs, summing to 53 s.", "PBEsol+U single point (24 atoms, 140 k-points, spin-polarised): 12 s on 16 vCPUs (AMD EPYC).", "PBEsol+U search for the lowest filling of the orbitals, 2 runs (24 atoms, 18 k-points, spin-polarised, light settings): 10 to 94 s each on 4 vCPUs.", "PBEsol+U single point with band energies, 3 runs (24 atoms, 140 k-points, spin-polarised): from 15 s (bands at 15 k-points) to 21 s (bands at 67 k-points) on 16 vCPUs (AMD EPYC), summing to 55 s.", "PBEsol+U DFPT permittivity and Born charges with their ground state, 2 runs (24 atoms, spin-polarised): 80 s (16 k-points) and 4.7 min (60 k-points, 240-point k-mesh for the field's response in a reduced basis) on 16 vCPUs (AMD EPYC).", "Together these used 31 vCPU-hours."]}}